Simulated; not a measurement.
{"formula": "BaSb2F12", "space_group": "P-1", "property": "Mössbauer parameters", "of": {"nucleus": "121Sb"}, "method": {"name": "r²SCAN+rVV10", "program": "dft", "known_error": "In our tests its isomer shifts missed 16 measured ones by 0.5 mm/s on average, and its quadrupole couplings missed 83 measured ones of various elements, three of them Sb's, by 10% in the median."}, "notes": ["The parameters are for atoms at rest. Velocities are for the γ ray of 37.13 keV. The coupling is eQVzz, for the ground level's tabulated quadrupole moment Q of −543 mb (Stone, IAEA, INDC(NDS)-0833, 2021).", "The isomer shift is against InSb, from the density at the nucleus by a straight line that is fitted to the measured shifts of 16 sites. In our tests that line put InSb itself at +0.47 mm/s, and not at zero. How well it ranks similar crystals hasn't been tested.", "Spin–orbit coupling is left out, which can move the gradients at and beside Sb. In our tests it moved some heavy elements' by next to nothing, and Bi's in Bi₂Se₃ by over half.", "Where the asymmetry is near 1, the signs and Vzz's axis say little.", "The remaining notes are on the crystal's structure and ground state.", "The gap of a halide in r²SCAN+rVV10 is typically 25 to 35% too narrow, by our tests."], "structure": {"cell": {"a": 4.916, "b": 4.923, "c": 8.864, "alpha": 101.96, "beta": 91.98, "gamma": 96.95}, "sites": [["Ba", "1a", 0, 0, 0], ["Sb", "2i", 0.4023, 0.3105, 0.7181], ["F", "2i", 0.1253, 0.4637, 0.8501], ["F", "2i", 0.1724, 0.9657, 0.7027], ["F", "2i", 0.2405, 0.4017, 0.547], ["F", "2i", 0.3116, 0.8524, 0.3812], ["F", "2i", 0.3781, 0.336, 0.2176], ["F", "2i", 0.4593, 0.7797, 0.092]], "relaxed_in": "r²SCAN+rVV10", "starting_structure": "a calculated one from the Materials Project"}, "values": {"sites": {"Sb": {"isomer_shift_mm_per_s": 9.85, "quadrupole_coupling_mm_per_s": -1.28, "Vzz_1e21_V_per_m2": 2.92, "asymmetry": 0.86, "Vzz_axis": "at 72° to its shortest bond (to F)"}}}, "ground_state": {"method": "r²SCAN+rVV10", "program": "dft", "energy_above_hull_meV_per_atom": 0, "magnetic_order": "none"}, "notes_on_the_results": {"notes": ["By Löwdin's projections, Sb's valence shell holds 0.88 s and 1.47 p electrons, of which the p orbital along the axis of Vzz holds 0.49 electrons, and the two across it 0.49 each on average. These counts move charge from anions to cations, so they compare only between sites with like neighbours, and to about 0.03 electron. In our tests an imbalance of under 0.2 electron followed the gradient poorly. In a few test crystals an s electron was worth about −19 mm/s of shift, and a p electron +1.", "The remaining notes are on the crystal's structure and ground state.", "The crystal's relaxation began in space group P1 with 15 atoms in the primitive cell, and ended within 0.03 Å of the higher symmetry of space group P-1."]}, "run_times": {"this_property": ["r²SCAN+rVV10 single point with electric field gradients (15 atoms, 192 k-points): 11 s on 16 vCPUs (AMD EPYC).", "r²SCAN+rVV10 single point (15 atoms, 192 k-points): 21 s on 16 vCPUs (AMD EPYC).", "Together these used 8.5 vCPU-minutes."]}}